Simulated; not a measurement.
{"formula": "MgTi4Se8", "space_group": "C2/m", "property": "electric field gradients and quadrupole couplings", "method": {"name": "r²SCAN", "program": "dft", "known_error": "In our tests on 74 crystals, none a known magnet or with a U, 83 quadrupole couplings lay typically 10% from the measured ones, but small ones can be far off, and in four salts with nearly degenerate d orbitals Fe's Mössbauer splittings were mostly 1.6 to 3 times too large."}, "notes": ["The gradients are for atoms at rest. Vzz is the tensor's principal value of largest size. A coupling is the size of eQVzz/h, for the isotope's tabulated quadrupole moment Q (Stone, IAEA, INDC(NDS)-0833, 2021). A site's number counts its element's sites in the structure's order.", "The gradients are those of the magnetic state, whose order, uneven filling of the orbitals or slight distortion can give a site a gradient or an asymmetry that the structure's symmetry forbids. Where it makes a site's atoms differ, the largest is given. An NQR line leaves out the hyperfine field of that order, which would split it.", "The remaining notes are on the crystal's structure and ground state.", "Without a U, r²SCAN can turn an insulating sulfide or selenide with moments into a metal, as r²SCAN did GaV₄S₈ in our tests, though most such metals had no gap in HSE06 either."], "caution": "Some of these results are doubtful; see the notes after them.", "values": {"sites": {"Mg": {"Vzz_1e21_V_per_m2": -0.61, "asymmetry": 0.13, "isotope": "25Mg", "quadrupole_coupling_size_MHz": 2.94, "highest_NQR_line_MHz": 0.881}, "Ti1": {"Vzz_1e21_V_per_m2": -1.9, "asymmetry": 0.39, "Vzz_axis": "at 47° to its shortest bond (to Se)", "isotope": "49Ti", "quadrupole_coupling_size_MHz": 11.3, "highest_NQR_line_MHz": 2.39}, "Ti2": {"Vzz_1e21_V_per_m2": -2.88, "asymmetry": 0.17, "Vzz_axis": "at 45° to its shortest bond (to Se)", "isotope": "49Ti", "quadrupole_coupling_size_MHz": 17.2, "highest_NQR_line_MHz": 3.68}, "Se1": {"Vzz_1e21_V_per_m2": 3.2, "asymmetry": 0.33}, "Se2": {"Vzz_1e21_V_per_m2": -2.74, "asymmetry": 0.01}, "Se3": {"Vzz_1e21_V_per_m2": 2.95, "asymmetry": 0.55}}}, "structure": {"cell": {"a": 12.485, "b": 7.224, "c": 8.889, "beta": 133.83}, "sites": [["Mg", "2a", 0, 0, 0], ["Ti", "4h", 0, 0.2617, 0.5], ["Ti", "4i", 0.259, 0, 0.5097], ["Se", "4i", 0.029, 0, 0.7268], ["Se", "4i", 0.4631, 0, 0.2575], ["Se", "8j", 0.2159, 0.2497, 0.2607]], "relaxed_in": "r²SCAN", "starting_structure": "a calculated one from the Alexandria database"}, "ground_state": {"method": "r²SCAN", "program": "dft", "energy_above_hull_meV_per_atom": 4, "magnetic_order": "ferromagnetic", "kind_of_order_is_decided_in_this_method": false}, "notes_on_the_results": {"notes": ["At Mg, Se1, Se2 and Se3, a coarser mesh of k-points may change the gradient by up to a quarter, or by 0.04 × 10²¹ V/m² where it is small.", "The remaining notes are on the crystal's structure and ground state.", "Learned potentials relaxed some other structures of this formula and put them higher, and DFT didn't calculate them, so one may still be lower.", "The magnetic order is undecided, since the lowest states are too close to rank with confidence. DFT often gives a metal weak moments that the real one lacks, so this one's may not be real."]}, "run_times": {"this_property": ["r²SCAN single point with electric field gradients, 2 runs (13 atoms, spin-polarised): 55 s (7×7×7 k-mesh) and 1.8 min (675 k-points) on 16 vCPUs (AMD EPYC)."]}}